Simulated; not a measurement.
{"formula": "Li2BaGeSe2S2", "space_group": "C2", "property": "electric field gradients and quadrupole couplings", "method": {"name": "r²SCAN", "program": "dft", "known_error": "In our tests on 74 crystals, 83 quadrupole couplings of various elements lay typically 10% from the measured ones, and within 25% four times in five, though small ones can be far off."}, "notes": ["The gradients are for atoms at rest. Vzz is the tensor's principal value of largest size. A coupling is the size of eQVzz/h, for the isotope's tabulated quadrupole moment Q (Stone, IAEA, INDC(NDS)-0833, 2021).", "The remaining notes are on the crystal's structure and ground state.", "The gap in r²SCAN is typically 20 to 30% too narrow, by our tests."], "caution": "Some of these results are doubtful; see the notes after them.", "values": {"sites": {"Li": {"Vzz_1e21_V_per_m2": 0.172, "asymmetry": 0.05, "Vzz_axis": "at 76° to its shortest bond (to S)", "isotope": "7Li", "quadrupole_coupling_size_MHz": 0.166, "highest_NQR_line_MHz": 0.083}, "Ba": {"Vzz_1e21_V_per_m2": -2.59, "asymmetry": 0.22, "isotope": "137Ba", "quadrupole_coupling_size_MHz": 14.8, "highest_NQR_line_MHz": 7.45}, "Ge": {"Vzz_1e21_V_per_m2": 0.89, "asymmetry": 0.96, "isotope": "73Ge", "quadrupole_coupling_size_MHz": 4.22, "highest_NQR_line_MHz": 0.647}, "Se": {"Vzz_1e21_V_per_m2": 32.5, "asymmetry": 0.07}, "S": {"Vzz_1e21_V_per_m2": 14.2, "asymmetry": 0.04, "isotope": "33S", "quadrupole_coupling_size_MHz": 23.9, "highest_NQR_line_MHz": 11.9}}}, "structure": {"cell": {"a": 10.67, "b": 6.833, "c": 6.833, "beta": 128.83}, "sites": [["Li", "4c", 0.2493, 0, 0.2664], ["Ba", "2a", 0, 0.492, 0], ["Ge", "2b", 0, 0.0147, 0.5], ["Se", "4c", 0.1585, 0.8108, 0.8554], ["S", "4c", 0.1605, 0.1971, 0.4711]], "relaxed_in": "r²SCAN", "starting_structure": "a calculated one from the Open Quantum Materials Database"}, "ground_state": {"method": "r²SCAN", "program": "dft", "energy_above_hull_meV_per_atom": 5, "magnetic_order": "none"}, "notes_on_the_results": {"notes": ["Among the atoms of Li, Vzz lies along 2 different directions.", "Where the asymmetry is near 1, Vzz's sign and axis say little."]}, "run_times": {"this_property": ["r²SCAN single point with electric field gradients (8 atoms, 192 k-points): 31 s on 4 vCPUs (Intel Xeon)."]}}